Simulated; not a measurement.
{"formula": "Rb3Ag2ZnF9", "space_group": "P-3m1", "property": "orbital make-up of the electronic states", "method": {"name": "r²SCAN, with Löwdin's projections of the states", "program": "our DFT code", "known_error": "In our tests on 61 crystals, our DFT code and VASP agreed within 0.05 eV on a centre and 1 point on a share nine times in ten, but another choice of orbitals often changes a share by 10 to 60% of itself, and typically moves a centre by 0.1 eV, or by 0.3 for an early metal's d and 0.7 for a metal's p."}, "notes": ["Our DFT code projects the states on free atoms' orbitals, made orthogonal by Löwdin's method, and our own script averages over energy, so counts and shares are approximate.", "A shell's centre is the mean energy of the middle 80% of its filled states, over all its element's atoms, and its marks are the means around their 10% and 90% points. Its count includes its share of the bonds, so a formally empty shell has one too.", "What a shell has below the lowest energy that is counted, as in the 2s bands of N, O and F, is left out, so its count can be short.", "In our tests against measurement (in arXiv:1505.05245 and arXiv:2007.11150), r²SCAN put the d states of Zn and Cd 1.6 to 3.2 eV too high.", "Energies are from the valence-band top, and states are counted down to −12 eV, or −17 for Rb 4p and Zn 3d. A shell may have gaps between its marks, so its centre is a mean and needn't be a level. Weight in a distant band can pull a mark far out, and the centre too.", "The shares of the highest filled and the lowest empty state are means over any states that are degenerate with them. Those within 0.3 eV can differ, since a flatter band nearby can outweigh that state.", "The rest of the states lies in shells that aren't named, such as most elements' outer s, or in no orbital, as between the atoms. Most metals' empty p shells aren't projected on, so their neighbours' counts and shares take in part of that weight.", "These states are calculated without spin–orbit coupling, which would split Rb 4p.", "The remaining notes are on the crystal's structure and ground state.", "r²SCAN can choose the wrong magnetic order, or give one to a crystal that really has none."], "caution": "The crystal's structure or ground state is in some doubt; see the notes after the results.", "structure": {"cell": {"a": 6.039, "c": 7.406}, "sites": [["Rb", "1a", 0, 0, 0], ["Rb", "2d", "1/3", "2/3", 0.3354], ["Ag", "2d", "1/3", "2/3", 0.8253], ["Zn", "1b", 0, 0, 0.5], ["F", "3e", 0.5, 0, 0], ["F", "6i", 0.1575, 0.8425, 0.6568]], "relaxed_in": "r²SCAN", "starting_structure": "a calculated one from the Alexandria database"}, "values": {"filled_shells": {"Rb 4p": {"electrons_per_atom": 6.0, "centre_eV": -8.96, "lower_mark_eV": -9.1, "upper_mark_eV": -8.7}, "Ag 4d": {"electrons_per_atom": 9.4, "centre_eV": -2.81, "lower_mark_eV": -5.3, "upper_mark_eV": -1.0}, "Zn 3d": {"electrons_per_atom": 9.9, "centre_eV": -4.3, "lower_mark_eV": -5.8, "upper_mark_eV": -2.4}, "F 2p": {"electrons_per_atom": 5.7, "centre_eV": -3.49, "lower_mark_eV": -5.6, "upper_mark_eV": -2.0}}, "shares_within_0.3_eV_of_the_valence_band_top_percent": {"Ag 4d": 51, "F 2p": 42, "Zn 3d": 4, "the rest": 2}, "shares_within_0.3_eV_of_the_conduction_band_bottom_percent": {"Ag 4d": 55, "F 2p": 41, "Zn 3d": 2, "the rest": 2}, "shares_of_the_highest_filled_state_percent": {"Ag 4d": 50, "F 2p": 43, "Zn 3d": 5, "the rest": 2}, "shares_of_the_lowest_empty_state_percent": {"Ag 4d": 59, "F 2p": 36, "the rest": 4}}, "ground_state": {"method": "r²SCAN", "program": "our DFT code", "energy_above_hull_meV_per_atom": 9, "magnetic_order": "antiferromagnetic"}, "notes_on_the_results": {"notes": ["The highest energy at which Rb 4p holds most of the states is −8.74 eV, and the next band begins 2.35 eV above that.", "The remaining notes are on the crystal's structure and ground state.", "In its magnetic order, a distortion strains the crystal by up to 0.9% and shifts atoms by up to 0.03 Å, which is averaged out in the structure that is given.", "Without a U, the gap in r²SCAN of a compound with moments on an open d shell can be several times too narrow."]}, "run_times": {"this_property": ["Our DFT code, r²SCAN single point with density of states (30 atoms, 60 k-points, 432-point k-mesh for the density of states, spin-polarised): 5.2 min on 16 vCPUs (Intel Xeon)."]}}